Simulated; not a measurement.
{"formula": "BaCu2Sb2", "space_group": "I4/mmm", "property": "Seebeck coefficient against doping and temperature", "of": {"carriers": "electrons"}, "method": {"name": "Boltzmann equation at a constant relaxation time, on r²SCAN's bands with spin–orbit coupling", "program": "The DFT code and BoltzTraP2 26.3.1", "known_error": "In our tests on six undoped semimetals at 300 K, it had the wrong sign in four, and missed the measured coefficients by 9 to 177 μV/K. In later tests with the DFT code on ScAs and WSi₂, whose bands overlap by over 1 eV, it had the right signs, and missed their small coefficients by up to 7 μV/K. Our only test on a doped crystal whose bands overlap by over 0.1 eV in r²SCAN was Cu₃SbSe₄, which is really a semiconductor, and there it missed measured coefficients by up to 340 μV/K."}, "notes": ["Each mass is that of one parabolic band with as many electrons and the same conductivity or Seebeck coefficient. Those are of the electrons alone, and count the undoped crystal's own among them.", "The values without an axis are for grains of all orientations side by side.", "While one sign of carrier conducts, the coefficient depends on how the relaxation time changes with energy, and not on its length. The second set of values has scattering in proportion to the density of states, which in doped crystals missed measurements by more, nearly always falling short, and sometimes had the wrong sign. Among undoped semimetals it had the measured sign in CoSi, NbP, NbAs, TaAs and ScAs, but on r²SCAN's bands not in Fe₂VAl.", "Doping only moves the Fermi level in the static crystal's bands, which is crude at 10²¹ per cm³. Phonon drag and polarons are left out, and whether the crystal can be so doped or so heated isn't calculated."], "caution": "Some of these results are doubtful; see the notes after them.", "values": {"seebeck_coefficient_microvolt_per_K": null}, "structure": {"cell": {"a": 4.67, "c": 32.666}, "sites": [["Ba", "2a", 0, 0, 0], ["Ba", "4e", 0, 0, 0.3349], ["Cu", "4e", 0, 0, 0.2074], ["Cu", "8g", 0, 0.5, 0.0843], ["Sb", "4d", 0, 0.5, 0.25], ["Sb", "4e", 0, 0, 0.1259], ["Sb", "4e", 0, 0, 0.4549]], "relaxed_in": "r²SCAN", "starting_structure": "a calculated one from the Materials Cloud three-dimensional crystals database, as copied in the data set Massive Atomic Diversity"}, "ground_state": {"method": "r²SCAN", "program": "dft", "energy_above_hull_meV_per_atom": 9, "magnetic_order": "none"}, "notes_on_the_results": {"notes": ["The interpolation misses further points by about 17 meV, which is more than our check allows. So the figures are only a guide, and aren't counted as this crystal's values.", "The undoped crystal's own electrons and holes change the coefficient by 10 μV/K or more up to 10²¹ per cm³ at 300 K, up to 10²¹ at 600 K and up to 10²¹ at 900 K, and the second set's often at heavier doping and lower temperature too. Those values, of which some even have their sign reversed, hang on the overlap, and on giving electrons and holes the same relaxation time. r²SCAN can close a real gap.", "The bands have an overlap of 0.90 eV, against an overlap of 0.95 eV without spin–orbit coupling. A narrow gap or an overlap can change much with the method, and these results with it.", "Within 0.3 eV of their bottom, the conduction bands have minima at a point near k = (0.21, 0.21, 1) (4 valleys), at a point near k = (0.49, 0.02, 0.92) (4 valleys, 0.09 eV higher), at a point near k = (0.23, 0.21, 0.01) (4 valleys, 0.10 eV higher) and at a point near k = (0.48, 0, 1) (4 valleys, 0.17 eV higher). Here k is in the reciprocal axes of the conventional cell. Valleys with a barrier of under 15 meV between them count as one.", "BoltzTraP2 interpolated the bands from 622 k-points that symmetry leaves distinct, and misses further points in and around the overlap by about 17 meV.", "If the real crystal has a gap, even HSE06 may leave it too narrow or closed, since the structure was relaxed without one, which can move the bonds that set it.", "The undoped values hang on the overlap, and the coefficient above all on the assumption that electrons and holes have the same relaxation time. At 300 and 600 K the two sets disagree even in its sign, so the bands alone don't settle it.", "The highest power factor is sought among the dopings of 10¹⁷ to 10²¹ per cm³ that give the coefficient the carriers' own sign, and leave the Fermi level within 0.5 eV of the overlap. At 900 K it is still rising at one of those limits. At 300 and 600 K there is no such doping. At 900 K its coefficient is under 100 μV/K in size, so the carriers' own conduction of heat would leave a poor thermoelectric.", "The remaining notes are on the crystal's structure and ground state.", "The crystal lies 9 meV per atom above another structure of this formula, one built by analogy with a form of BaNi₂As₂, in space group C2/m.", "Another structure of this formula, one from the Materials Project in space group P4/nmm, lies 6 meV per atom below the crystal."]}, "run_times": {"this_property": ["r²SCAN+SOC single point with band energies, 6 runs (15 atoms, 243 k-points): from 61 s (bands at 21 k-points) to 3.3 min (bands at 131 k-points) on 16 vCPUs, summing to 12 min.", "BoltzTraP2, band interpolation and Boltzmann transport (15 atoms, 15 bands, 622 irreducible k-points): 9 s on 4 vCPUs (AMD EPYC).", "BoltzTraP2, band interpolation and search for valleys (15 atoms, 15 bands, 622 irreducible k-points): 9 s on 4 vCPUs (AMD EPYC).", "Together these used 3.1 vCPU-hours."]}}